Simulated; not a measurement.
{"formula": "Fr2H2Po", "space_group": "C2/c", "property": "refractive index and optical absorption", "method": {"name": "r²SCAN+rVV10 by independent particles, moved to HSE06's gap, without excitons, local fields, phonons or spin–orbit coupling", "program": "dft", "known_error": "In our tests on 54 crystals with direct gaps over 1.2 eV, it missed the refractive index measured below the gap by 3% on average, while Abbe numbers were about a quarter too high, and absorption near the edge was often only half the measured."}, "notes": ["If p, d or f levels of Po form a band edge, spin–orbit coupling mixes them, which can brighten a weak or forbidden transition, though not one that parity forbids.", "The onsets share the error of HSE06's gap. We have no test against measurement on compounds of Po or At, and in our tests on 56 of Tl, Pb or Bi, HSE06 without spin–orbit coupling missed the measured gap by 0.5 eV on average, and was usually too wide.", "The remaining notes are on the crystal's structure and ground state.", "Nearly all the compounds of Fr and Po from which the hull is built are copies of like elements' compounds, so a missing competing phase is likelier than usual.", "Without spin–orbit coupling, the gap in r²SCAN+rVV10 of a compound of Pb, Bi or Po can be far wider than the real one, as it is in PbTe and Bi₂Te₃.", "With spin–orbit coupling a gap in r²SCAN+rVV10 is usually too narrow, so it needn't be nearer the real one than the gap without."], "caution": "Some of these results are doubtful; see the notes after them.", "values": {"refractive_index_at_long_wavelengths": 2.08, "electronic_permittivity": 4.34, "refractive_index_at_589_nm": 2.27, "refractive_index_at_589_nm_by_polarisation": {"at 23° from c": 2.25, "along b": 2.28, "at 43° from a": 2.28}, "birefringence_at_long_wavelengths": 0.021, "birefringence_at_589_nm": 0.029, "abbe_number": 6.5, "onset_of_direct_absorption_at_1_per_μm_eV": 3.07, "onset_above_band_gap_eV": 0.42, "onset_of_direct_absorption_at_10_per_μm_eV": 3.17, "direct_absorption_at_589_nm_per_μm": 0, "efficiency_of_an_ideal_solar_cell_0.5_μm_thick_by_direct_absorption_percent": 3.6}, "structure": {"cell": {"a": 11.374, "b": 6.418, "c": 11.137, "beta": 110.65}, "sites": [["Fr", "8f", 0.1279, 0.2313, 0.128], ["H", "8f", 0.225, 0.2899, 0.4849], ["Po", "4e", 0, 0.7271, 0.25]], "relaxed_in": "r²SCAN+rVV10", "starting_structure": "a guess, made by putting other elements into another crystal's structure, with its cell estimated from like compounds, by learned potentials and a fit to DFT's volumes"}, "ground_state": {"method": "r²SCAN+rVV10", "program": "dft", "energy_above_hull_meV_per_atom": 0, "magnetic_order": "none"}, "notes_on_the_results": {"notes": ["Every transition is moved up by 0.24 eV, which makes the least direct gap 2.91 eV, as in HSE06. The band gap in HSE06 is 2.65 eV, and without phonons nothing is absorbed between the two.", "The transition across r²SCAN+rVV10's least direct gap, at Γ, is forbidden or nearly so: its Kane energy 2|p|²/m is under 0.01 eV. The first transition at that point whose mean Kane energy is 1 eV or more lies 0.31 eV higher.", "The polarisations' onsets lie close together: their spread, from where one reaches 1 per μm to where all do, is 0.04 eV.", "Up to 10 eV, the mean ε₂, smoothed by 0.1 eV, has peaks of 8.0 at 4.0 eV and 3.8 at 6.4 eV.", "Sunlight (AM1.5G) offers 4.5 mA/cm² above the band gap of 2.65 eV, of which a film 500 nm thick on a mirror, with no reflection at its front, absorbs 1.7 by direct transitions. With only the radiative loss of a perfect absorber with that gap, a film's efficiency would be 3.6%.", "Spin–orbit coupling, which is left out, narrows the least direct gap by 0.66 eV, and may move the onsets by as much. The Abbe number would be lower, with the edge so near to blue light. A solar cell's efficiency could be far from this one."]}, "run_times": {"this_property": ["HSE06 single point with band energies (10 atoms, 24 k-points, bands at 4 k-points): 28 s on 32 vCPUs (Intel Xeon).", "r²SCAN+rVV10 single point with independent-particle optics, 2 runs (10 atoms, 64 k-points): 51 s (1 k-point for the optics, 26 empty bands) and 22 min (65 empty bands, k·p interpolation between the k-points) on 4 vCPUs (Intel Xeon).", "Together these used 1.8 vCPU-hours."]}}